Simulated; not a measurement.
{"formula": "Y2TaRu5Si2", "space_group": "P4/mbm", "property": "relaxed structure and formation energy", "method": {"name": "r²SCAN", "program": "dft", "known_error": "On alloys and other crystals with few anions or none in our tests, it missed measured formation enthalpies by 0.05 eV per atom and volumes by 1.5% on average. Its competing phases and elements may have used any of our builds. Put on one zero, their energies agreed within 0.13 meV per atom in nine of ten, but about one magnetic run in fifty ended in another state."}, "notes": ["A learned potential took the relaxation's first steps, and DFT finished it. No distortion of lower symmetry was looked for, except any that an order of spins or orbitals brings, so the crystal may be unstable against one.", "The values with spin–orbit coupling rest on a further run, with no atom moved. All the others leave it out.", "The hull is built from a list of measured and predicted phases of these elements, in the same method. Most of those were relaxed by a learned potential and then loosely by DFT, which in a few left the potential's cell as it was.", "In our tests the cohesive energies of 22 transition metals missed by 0.4 eV per atom on average, and a compound carries its elements' errors in proportion.", "The states at the Fermi level are averaged over about 0.1 eV.", "A label such as Ru1 counts that element's sites, in the structure's order.", "Our list of phases has no other structure of this formula, so none was compared."], "values": {"formation_energy_eV_per_atom": -0.73, "energy_above_hull_meV_per_atom": 0, "cohesive_energy_eV_per_atom": 6.43, "band_gap_eV": 0.0, "states_at_fermi_level_per_eV_per_atom": 0.3, "unenhanced_sommerfeld_coefficient_mJ_per_K2_per_mol_of_atoms": 0.71, "density_g_per_cm3": 9.47, "volume_Å3_per_atom": 16.13, "magnetic_order": "none", "formation_energy_with_spin_orbit_eV_per_atom": -0.73, "band_gap_with_spin_orbit_eV": 0.0, "states_at_fermi_level_with_spin_orbit_per_eV_per_atom": 0.29, "dimensions_of_bonding": 3, "is_polar": false, "nearest_neighbours_Å": {"Ru–Si": 2.38, "Ta–Ru": 2.72, "Y–Si": 2.85}, "neighbours": {"Y": "3 Si (1 at 2.85 and 2 at 3.04 Å), 10 Ru (2 at 2.94, 4 at 3.07 and 4 at 3.14 Å) and 2 Y at 3.21 Å", "Ta": "8 Ru at 2.72 Å and 2 Ta at 3.21 Å", "Ru1": "4 Si at 2.40 Å, 4 Y at 2.94 Å and 6 Ru (4 at 3.00 and 2 at 3.21 Å)", "Ru2": "2 Si at 2.38 Å (85° apart), 2 Ta at 2.72 Å, 6 Ru at 3.00 to 3.21 Å and 4 Y (2 at 3.07 and 2 at 3.14 Å)", "Si": "6 Ru (4 at 2.38 and 2 at 2.40 Å) and 3 Y (1 at 2.85 and 2 at 3.04 Å)"}, "shortest_distances_of_other_pairs_Å": {"Si–Si": 3.21, "Y–Ta": 3.71, "Ta–Si": 3.96}, "lowest_mixture_of_other_formulas": [{"formula": "YRu2Si2", "space_group": "I4/mmm", "share_of_atoms": 0.5, "formation_energy_eV_per_atom": -0.97, "structure_is_from": "the Materials Project"}, {"formula": "YRu2", "space_group": "P6_3/mmc", "share_of_atoms": 0.18, "formation_energy_eV_per_atom": -0.314, "structure_is_from": "the Materials Project"}, {"formula": "Ta3Ru5", "space_group": "Pbam", "share_of_atoms": 0.16, "formation_energy_eV_per_atom": -0.401, "structure_is_by_analogy": true}, {"formula": "YTaRu2", "space_group": "P4/mmm", "share_of_atoms": 0.16, "formation_energy_eV_per_atom": -0.458, "structure_is_from": "OQMD"}], "energy_above_that_mixture_meV_per_atom": -51}, "structure": {"cell": {"a": 10.025, "c": 3.21}, "sites": [["Y", "4g", 0.1737, 0.6737, 0], ["Ta", "2a", 0, 0, 0], ["Ru", "2c", 0, 0.5, 0.5], ["Ru", "8j", 0.0677, 0.2084, 0.5], ["Si", "4g", 0.3744, 0.8744, 0]], "relaxed_in": "r²SCAN", "before_relaxation": {"source": "a calculated one from the Alexandria database", "space_group": "P4/mbm", "cell": {"a": 10.083, "c": 3.23}, "sites": [["Y", "4g", 0.1736, 0.6736, 0], ["Ta", "2a", 0, 0, 0], ["Ru", "2c", 0, 0.5, 0.5], ["Ru", "8j", 0.0671, 0.2079, 0.5], ["Si", "4g", 0.3742, 0.8742, 0]]}}, "notes_on_the_results": {"notes": ["The formation energy is relative to hcp Y (ferromagnetic in r²SCAN, unlike the real metal; the moments lower that metal by about 40 meV per Y atom), bcc Ta, hcp Ru and diamond Si.", "The relaxed crystal is itself among the listed phases, one from Alexandria.", "No lower state came from starting with parallel spins."]}, "run_times": {"relaxation_and_ground_state": ["The learned potential PET-MAD, first guess at the structure, which DFT may not use (20 atoms): 15 s on 4 vCPUs (Intel Xeon).", "r²SCAN single point, 4 runs (20 atoms): from 18 s (32 k-points, spin-polarised) to 57 s (108 k-points, spin-polarised, light settings) on 4 vCPUs (Intel Xeon), summing to 2.2 min.", "r²SCAN single point (20 atoms, 288 k-points): 8 s on 16 vCPUs (AMD EPYC).", "r²SCAN relaxation (20 atoms, 112 k-points, 5 steps): 21 s on 16 vCPUs (Intel Xeon).", "r²SCAN single point with band energies (20 atoms, 144 k-points, bands at 84 k-points): 20 s on 16 vCPUs (Intel Xeon).", "r²SCAN single point with density of states (20 atoms, 81 k-points, 648-point k-mesh for the density of states): 10 s on 16 vCPUs (AMD EPYC).", "r²SCAN+SOC single point with density of states (20 atoms, 81 k-points, 648-point k-mesh for the density of states): 2.5 min on 16 vCPUs (Intel Xeon).", "Together these used 66 vCPU-minutes."]}}